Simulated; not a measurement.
{"formula": "PtSbSe", "space_group": "P2_13", "property": "Mössbauer parameters", "of": {"nucleus": "121Sb"}, "method": {"name": "r²SCAN", "program": "dft", "known_error": "In our tests its isomer shifts missed 16 measured ones by 0.5 mm/s on average, and its quadrupole couplings missed 83 measured ones of various elements, three of them Sb's, by 10% in the median."}, "notes": ["The parameters are for atoms at rest. Velocities are for the γ ray of 37.13 keV. The coupling is eQVzz, for the ground level's tabulated quadrupole moment Q of −543 mb (Stone, IAEA, INDC(NDS)-0833, 2021).", "The isomer shift is against InSb, from the density at the nucleus by a straight line that is fitted to the measured shifts of 16 sites. In our tests that line put InSb itself at +0.47 mm/s, and not at zero. How well it ranks similar crystals hasn't been tested.", "Spin–orbit coupling is left out, which can move the gradients at and beside Pt and Sb. In our tests it moved some heavy elements' by next to nothing, and Bi's in Bi₂Se₃ by over half."], "structure": {"cell": {"a": 6.39}, "sites": [["Pt", "4a", 0.0002, 0.0002, 0.0002], ["Sb", "4a", 0.6234, 0.6234, 0.6234], ["Se", "4a", 0.3815, 0.3815, 0.3815]], "relaxed_in": "r²SCAN", "starting_structure": "a calculated one from the Materials Project"}, "values": {"sites": {"Sb": {"isomer_shift_mm_per_s": -1.79, "quadrupole_coupling_mm_per_s": -12.22, "Vzz_1e21_V_per_m2": 27.9, "asymmetry": 0, "Vzz_axis": "along ⟨111⟩ (towards a neighbouring Se)"}}}, "ground_state": {"method": "r²SCAN", "program": "dft", "energy_above_hull_meV_per_atom": 22, "magnetic_order": "none"}, "notes_on_the_results": {"notes": ["By Löwdin's projections, Sb's valence shell holds 1.77 s and 2.99 p electrons, of which the p orbital along the axis of Vzz holds 0.81 electrons, and the two across it 1.09 each on average. These counts move charge from anions to cations, so they compare only between sites with like neighbours, and to about 0.03 electron. In our tests such counts followed large changes of a gradient, but not always those of about 10%. In a few test crystals an s electron was worth about −19 mm/s of shift, and a p electron +1."]}, "run_times": {"this_property": ["r²SCAN single point with electric field gradients, 2 runs (12 atoms): 27 s (432 k-points) and 32 s (686 k-points) on 4 vCPUs (AMD EPYC).", "r²SCAN single point (12 atoms, 432 k-points): 34 s on 4 vCPUs (AMD EPYC).", "Together these used 6.2 vCPU-minutes."]}}